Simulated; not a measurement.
{"formula": "Ba3Dy2P4S16", "space_group": "Pbcn", "property": "relaxed structure and ground state", "method": {"name": "optB88-vdW", "program": "VASP 6.6.1", "in_general": "The crystal is relaxed with density functional theory in VASP, a plane-wave PAW code, using optB88-vdW, a nonlocal van der Waals functional, with spin. DFT starts from a learned potential's guess (PET-MAD or PET-OMat) where that lies near the starting structure, and from the starting structure too where the guess goes far. A few collinear magnetic orders are tried wherever a moment survives, and the relaxation keeps the starting symmetry unless such an order lowers it. All this is at 0 K, for perfectly ordered crystals, without zero-point energy, spin–orbit coupling or a Hubbard U. VASP gives the energies, forces and stresses, and our own optimiser moves the atoms and the cell, with the stress corrected for the finite cutoff.", "caveats": ["Holding 4f in the core can leave false steps in formation energy against La and Lu, which keep it in the valence. We haven't measured them in optB88-vdW. A frozen 4f shell overstates the lanthanides' contraction. In our r²SCAN tests against measured cells, insulators' volumes were typically 2% too large with Pr or Nd and 1 to 2% too small with Dy to Tm, against 0.5% too large with Y, La or Lu.", "Our PAW files hold the 4f electrons of Dy in the core, as those of a trivalent ion, so its 4f moments and levels are left out unless a method treats that shell by name."]}, "notes": ["Dy is calculated as trivalent, with its 4f electrons held in the core, so their moment and levels are left out.", "Holding 4f in the core can leave false steps in formation energy against La and Lu, which keep it in the valence. We haven't measured them in optB88-vdW. A frozen 4f shell overstates the lanthanides' contraction. In our r²SCAN tests against measured cells, insulators' volumes were typically 2% too large with Pr or Nd and 1 to 2% too small with Dy to Tm, against 0.5% too large with Y, La or Lu."], "structure": {"cell": {"a": 19.141, "b": 10.278, "c": 12.651}, "sites": [["Ba", "4c", 0, 0.1184, 0.25], ["Ba", "8d", 0.2277, 0.2139, 0.6132], ["Dy", "8d", 0.0739, 0.3708, 0.888], ["P", "8d", 0.1033, 0.4947, 0.1403], ["P", "8d", 0.1309, 0.0583, 0.9533], ["S", "8d", 0.0154, 0.3864, 0.0994], ["S", "8d", 0.0308, 0.1177, 0.9153], ["S", "8d", 0.0691, 0.3177, 0.6697], ["S", "8d", 0.1465, 0.0668, 0.1167], ["S", "8d", 0.1498, 0.123, 0.3958], ["S", "8d", 0.1534, 0.4332, 0.2718], ["S", "8d", 0.1697, 0.4957, 0.5139], ["S", "8d", 0.193, 0.2059, 0.8876]], "relaxed_in": "optB88-vdW", "starting_structure": "a measured one from the Crystallography Open Database", "before_relaxation": {"space_group": "Pbcn", "cell": {"a": 19.112, "b": 10.265, "c": 12.602}, "sites": [["Ba", "4c", 0, 0.1194, 0.25], ["Ba", "8d", 0.2277, 0.2107, 0.6114], ["Dy", "8d", 0.0734, 0.3718, 0.887], ["P", "8d", 0.1025, 0.495, 0.1398], ["P", "8d", 0.1312, 0.0615, 0.9513], ["S", "8d", 0.0157, 0.3867, 0.0996], ["S", "8d", 0.0315, 0.1185, 0.9146], ["S", "8d", 0.0692, 0.3189, 0.6683], ["S", "8d", 0.1469, 0.0691, 0.1131], ["S", "8d", 0.1502, 0.1175, 0.3944], ["S", "8d", 0.1525, 0.433, 0.2695], ["S", "8d", 0.1681, 0.4938, 0.514], ["S", "8d", 0.1925, 0.207, 0.8854]]}}, "values": {"volume_Å3_per_atom": 24.89, "density_g_per_cm3": 3.67, "formation_energy_eV_per_atom": -1.277, "band_gap_eV": 2.24, "least_direct_gap_eV": 2.25, "magnetic_order_without_4f_moments": "none"}, "measured": ["The calculation began from the structure of COD 4000670 (Klawitter et al., Chemistry of Materials, 2005, doi:10.1021/cm051860n)."], "notes_on_the_results": {"notes": ["Relaxed Ba₃Dy₂P₄S₁₆: space group Pbcn, 100 atoms in the primitive cell, 24.89 Å³ per atom, 3.67 g/cm³", "Neighbours: Ba1 has 8 S at 3.26 to 3.41 Å [distorted BaS₈ cube]. Ba2 has 9 S at 3.24 to 3.53 Å. Dy has 8 S at 2.75 to 3.03 Å. P1 and P2 have 4 S at 2.02 to 2.10 Å. S1 and S3 have 1 P at 2.07 to 2.08 Å, 2 Dy at 2.82 to 3.03 Å and 1 Ba at 3.30 to 3.36 Å. S2 and S6 have 1 P at 2.02 to 2.07 Å, 1 Dy at 2.75 to 2.92 Å and 1 Ba at 3.26 to 3.39 Å. S4 has 1 P at 2.09 Å and 3 Ba (1 at 3.28, 1 at 3.30 and 1 at 3.31 Å). S5 has 1 P at 2.03 Å and 2 Ba at 3.27 and 3.41 Å. S7 and S8 have 1 P at 2.04 to 2.10 Å, 1 Dy at 2.79 to 2.84 Å and 2 Ba at 3.24 to 3.53 Å. The shortest Ba–P distance is 3.84 Å.", "Formation energy: −1.277 eV per atom, from bcc Ba (space group Im-3m), hcp Dy (space group P6_3/mmc), black P (space group Cmce; measured enthalpies usually start from red P or else from white P, which lies higher) and orthorhombic S₈ (space group Fddd).", "Magnetism: no moments survive from a start with parallel spins. Dy's 4f moment is left out, since its 4f electrons are held in the core.", "Band gap (optB88-vdW): 2.24 eV, indirect, from Γ to a point near k = (0.05, 0.19, 0.2). At their nearest, the two edges' k-points lie 0.15 Å⁻¹ apart. The least direct gap is 2.25 eV, at a point near k = (0, 0, 0.17). Here k is in the reciprocal axes of the conventional cell."]}, "run_times": {"this_calculation": ["The learned potential PET-OMat, first guess at the structure, which DFT may not use (100 atoms): 16 s on 4 vCPUs (AMD EPYC).", "VASP, optB88-vdW single point, 2 runs (100 atoms): 23 min (4 k-points, spin-polarised, light settings) and 32 min (12 k-points) on 32 vCPUs (AMD EPYC).", "The learned potential PET-OMat, finite-difference Hessian to precondition DFT's relaxation (100 atoms): 32 s on 4 vCPUs (AMD EPYC).", "VASP, optB88-vdW relaxation (100 atoms, 4 k-points, 4 steps): 71 min on 32 vCPUs (AMD EPYC).", "VASP, optB88-vdW single point with band energies (100 atoms, 4 k-points, bands at 65 k-points): 2.9 h on 32 vCPUs (AMD EPYC).", "Together these used 162 vCPU-hours."]}}